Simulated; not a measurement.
{"formula": "Cs2Pb3", "space_group": "C2/c", "property": "Bader charges", "method": {"name": "r²SCAN, with Bader's analysis of the density", "program": "our DFT code", "known_error": "In our tests on over 100 crystals, our DFT code's and VASP's mean charges of an element differed by 0.01 e in the median, and by about 0.3 e at most, in perchlorates, where our DFT code's match a calculation with all the electrons."}, "notes": ["A Bader charge is not an oxidation state: in a salt it's usually smaller, and in an alloy it also counts how the atoms share the space.", "Our own script averages the atoms' charges, and gives any maximum of the density on a bond between two like atoms of a non-metal or metalloid to those atoms.", "The values leave out spin–orbit coupling.", "The remaining notes are on the crystal's structure and ground state.", "Without spin–orbit coupling, the gap in r²SCAN of a compound of Pb, Bi or Po can be far wider than the real one, as it is in PbTe and Bi₂Te₃."], "values": {"mean_charges_e": {"Cs": 0.68, "Pb": -0.45}, "mean_basin_volumes_Å3": {"Cs": 44.6, "Pb": 47.3}}, "structure": {"cell": {"a": 14.138, "b": 8.193, "c": 8.411, "beta": 108.42}, "sites": [["Cs", "8f", 0.1714, 0.0897, 0.1633], ["Pb", "4e", 0, 0.7221, 0.25], ["Pb", "8f", 0.0813, 0.4053, 0.4363]], "relaxed_in": "r²SCAN", "starting_structure": "a calculated one from the Alexandria database"}, "ground_state": {"method": "r²SCAN", "program": "our DFT code", "energy_above_hull_meV_per_atom": 40, "magnetic_order": "none"}, "run_times": {"this_property": ["Our DFT code, r²SCAN single point with Bader charges (10 atoms, 96 k-points): 41 s on 4 vCPUs (Intel Xeon)."]}}